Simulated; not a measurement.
{"formula": "K2H2Se", "space_group": "C2/c", "property": "orbital make-up of the electronic states", "method": {"name": "r²SCAN, with Löwdin's projections of the states", "program": "our DFT code", "known_error": "In our tests on 61 crystals, our DFT code and VASP agreed within 0.05 eV on a centre and 1 point on a share nine times in ten, but another choice of orbitals often changes a share by 10 to 60% of itself, and typically moves a centre by 0.1 eV, or by 0.3 for an early metal's d and 0.7 for a metal's p."}, "notes": ["Our DFT code projects the states on free atoms' orbitals, made orthogonal by Löwdin's method, and our own script averages over energy, so counts and shares are approximate.", "A shell's centre is the mean energy of the middle 80% of its filled states, over all its element's atoms, and its marks are the means around their 10% and 90% points. Its count includes its share of the bonds, so a formally empty shell has one too.", "Energies are from the valence-band top, and states are counted down to −12 eV, or −17 for K 3p and Se 4p. A shell may have gaps between its marks, so its centre is a mean and needn't be a level. Weight in a distant band can pull a mark far out, and the centre too.", "The shares of the highest filled and the lowest empty state are means over any states that are degenerate with them. Those within 0.3 eV can differ, since a flatter band nearby can outweigh that state.", "These states are calculated without spin–orbit coupling, which would split Se 4p.", "The remaining notes are on the crystal's structure and ground state.", "The gap in r²SCAN is typically 20 to 30% too narrow, by our tests."], "caution": "Some of these results are doubtful; see the notes after them.", "structure": {"cell": {"a": 9.573, "b": 5.412, "c": 9.428, "beta": 110.88}, "sites": [["K", "8f", 0.1267, 0.2337, 0.127], ["H", "8f", 0.2216, 0.2986, 0.4805], ["Se", "4e", 0, 0.7276, 0.25]], "relaxed_in": "r²SCAN", "starting_structure": "a calculated one from the Alexandria database"}, "values": {"filled_shells": {"K 3p": {"electrons_per_atom": 6.0, "centre_eV": -13.36, "lower_mark_eV": -13.5, "upper_mark_eV": -13.2}, "H 1s": {"electrons_per_atom": 1.0, "centre_eV": -7.04, "lower_mark_eV": -7.1, "upper_mark_eV": -6.9}, "Se 4p": {"electrons_per_atom": 5.4, "centre_eV": -0.23, "lower_mark_eV": -0.5, "upper_mark_eV": -0.1}}, "shares_within_0.3_eV_of_the_valence_band_top_percent": {"Se 4p": 94, "H 1s": 1, "the rest": 6}, "shares_within_0.3_eV_of_the_conduction_band_bottom_percent": {"H 1s": 27, "Se 4p": 3, "the rest": 70}, "shares_of_the_highest_filled_state_percent": {"Se 4p": 97, "the rest": 3}, "shares_of_the_lowest_empty_state_percent": {"H 1s": 20, "the rest": 80}}, "ground_state": {"method": "r²SCAN", "program": "our DFT code", "energy_above_hull_meV_per_atom": 0, "magnetic_order": "none"}, "notes_on_the_results": {"notes": ["The highest energy at which K 3p holds most of the states is −13.16 eV, and the next band begins 2.70 eV above that.", "The rest of the states lies in shells that aren't named, such as most elements' outer s, or in no orbital, as between the atoms. At the conduction-band bottom it is so large that the named shells are a poor description. Most metals' empty p shells aren't projected on, so their neighbours' counts and shares take in part of that weight."]}, "run_times": {"this_property": ["Our DFT code, r²SCAN single point with density of states (10 atoms, 6×6×6 k-mesh, 13×13×13 k-mesh for the density of states): 54 s on 16 vCPUs (Intel Xeon)."]}}